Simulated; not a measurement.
{"formula": "BeAlSiO4(OH)", "space_group": "P2_1/c", "property": "elastic stiffness", "method": {"name": "r²SCAN, from the stresses under strains of about 1% with the atoms relaxed, at 0 K", "program": "dft", "known_error": "In our tests of r²SCAN on semiconductors and insulators without moments, the bulk modulus was typically 6% from the measured one (167 crystals), and the shear modulus 4%, mostly too high (57)."}, "notes": ["The constants are the independent ones, in Voigt's notation, with x along a and y in the plane of a and b.", "The first three moduli are a polycrystal's, as Hill's means of Reuss's and Voigt's bounds, and they give the sound speeds and the Debye temperature. The hydrostatic bulk modulus is a single crystal's, in the limit of zero pressure. The minimum conductivity is Cahill's estimate of what vibrations alone would carry in the same solid fully disordered, at high temperature, and isn't the crystal's.", "An elastically stable crystal can still have unstable vibrations.", "The remaining notes are on the crystal's structure and ground state.", "The gap in r²SCAN is typically 20 to 30% too narrow, by our tests."], "values": {"bulk_modulus_GPa": 158, "shear_modulus_GPa": 101, "young_modulus_GPa": 249, "poisson_ratio": 0.24, "elastically_stable": true, "elastic_constants_GPa": {"C11": 296, "C12": 86.4, "C13": 104, "C22": 263, "C23": 81.8, "C33": 326, "C44": 109, "C55": 115, "C66": 82.7, "C15": 16.8, "C25": 16.3, "C35": -10.3, "C46": 12.8}, "density_g_per_cm3": 3.09, "hydrostatic_bulk_modulus_GPa": 156, "bulk_modulus_bounds_GPa": [156, 159], "shear_modulus_bounds_GPa": [98.9, 102], "universal_anisotropy_index": 0.18, "bulk_over_shear_modulus": 1.57, "young_moduli_along_x_y_z_GPa": [246, 227, 275], "linear_compressibilities_along_x_y_z_per_TPa": [2.03, 2.63, 1.75], "longitudinal_sound_speed_km_per_s": 9.72, "transverse_sound_speed_km_per_s": 5.7, "mean_sound_speed_km_per_s": 6.32, "debye_temperature_K": 917, "minimum_lattice_thermal_conductivity_W_per_m_K": 2.8}, "measured": ["Measured: bulk modulus 159 GPa (euclase, single crystal, isothermal, pressure derivative assumed 4, static compression).", "Measured: density 3.1 g/cm³ (euclase, monoclinic).", "Measured: density 3.1 g/cm³ (euclase, 298 K)."], "structure": {"cell": {"a": 4.632, "b": 14.328, "c": 4.778, "beta": 100.26}, "sites": [["Be", "4e", 0.043, 0.1989, 0.3262], ["Al", "4e", 0.4574, 0.555, 0.2486], ["H", "4e", 0.512, 0.2043, 0.4783], ["Si", "4e", 0.0362, 0.6004, 0.6771], ["O", "4e", 0.0261, 0.7002, 0.8434], ["O", "4e", 0.1517, 0.6229, 0.3789], ["O", "4e", 0.2631, 0.5324, 0.8815], ["O", "4e", 0.2891, 0.0532, 0.8991], ["O", "4e", 0.3789, 0.168, 0.3418]], "relaxed_in": "r²SCAN", "starting_structure": "a measured one from the Crystallography Open Database"}, "ground_state": {"method": "r²SCAN", "program": "dft", "energy_above_hull_meV_per_atom": 0, "magnetic_order": "none"}, "run_times": {"this_property": ["r²SCAN relaxation in a fixed cell for the elastic constants, 9 runs (36 atoms, 72 k-points): from 14 s (4 steps) to 35 s (6 steps) on 16 vCPUs, summing to 3.0 min."]}}